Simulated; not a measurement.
{"formula": "SrTi2Sb2O", "space_group": "P4/mmm", "property": "electric field gradients and quadrupole couplings", "method": {"name": "r²SCAN", "program": "dft", "known_error": "In our tests on 74 crystals, none a known magnet or with a U, 83 quadrupole couplings lay typically 10% from the measured ones, but small ones can be far off, and in four salts with nearly degenerate d orbitals Fe's Mössbauer splittings were mostly 1.6 to 3 times too large."}, "notes": ["The gradients are for atoms at rest. Vzz is the tensor's principal value of largest size. A coupling is the size of eQVzz/h, for the isotope's tabulated quadrupole moment Q (Stone, IAEA, INDC(NDS)-0833, 2021).", "Spin–orbit coupling is left out, which can move the gradients at and beside Sb. In our tests it moved some heavy elements' by next to nothing, and Bi's in Bi₂Se₃ by over half.", "The remaining notes are on the crystal's structure and ground state.", "r²SCAN can give a metal moments that are too large, or that the real one lacks, and can choose the wrong order."], "caution": "Some of these results are doubtful; see the notes after them.", "values": {"sites": {"Sr": {"Vzz_1e21_V_per_m2": 0.13, "asymmetry": 0.76, "isotope": "87Sr", "quadrupole_coupling_size_MHz": 0.928, "highest_NQR_line_MHz": 0.147}, "Ti": {"Vzz_1e21_V_per_m2": 6.85, "asymmetry": 0.06, "isotope": "49Ti", "quadrupole_coupling_size_MHz": 40.9, "highest_NQR_line_MHz": 8.76}, "Sb": {"Vzz_1e21_V_per_m2": -3.6, "asymmetry": 0.0, "Vzz_axis": "along c", "isotope": "121Sb", "quadrupole_coupling_size_MHz": 47.3, "highest_NQR_line_MHz": 14.2}, "O": {"Vzz_1e21_V_per_m2": -1.54, "asymmetry": 0.1, "isotope": "17O", "quadrupole_coupling_size_MHz": 0.954, "highest_NQR_line_MHz": 0.286}}}, "structure": {"cell": {"a": 4.089, "c": 7.959}, "sites": [["Sr", "1a", 0, 0, 0], ["Ti", "2e", 0, 0.5, 0.5], ["Sb", "2h", 0.5, 0.5, 0.2455], ["O", "1b", 0, 0, 0.5]], "relaxed_in": "r²SCAN", "starting_structure": "a calculated one, made by putting other elements into a structure from the Materials Project or the Crystallography Open Database and relaxing it with the learned potential PET-OMat"}, "ground_state": {"method": "r²SCAN", "program": "dft", "energy_above_hull_meV_per_atom": 0, "magnetic_order": "antiferromagnetic"}, "notes_on_the_results": {"notes": ["By Löwdin's projections, Sb's p orbital along the axis of Vzz holds 1.30 electrons, and the two across it 1.30 each on average. These counts move charge from anions to cations, so they compare only between sites with like neighbours, and to about 0.03 electron. In our tests an imbalance of under 0.2 electron followed the gradient poorly.", "At Sr, Ti and O, a coarser mesh of k-points may change the gradient by up to a quarter, or by 0.04 × 10²¹ V/m² where it is small.", "The gradients are those of the magnetic state, whose order, uneven filling of the orbitals or slight distortion can give a site a gradient or an asymmetry that the structure's symmetry forbids. Where it makes a site's atoms differ, the largest is given. Vzz runs from −3.60 to −2.36 at Sb. An NQR line leaves out the hyperfine field of that order, which would split it.", "The remaining notes are on the crystal's structure and ground state.", "In its magnetic order, a distortion shifts atoms by up to 0.03 Å, which is averaged out in the structure that is given.", "The ground state's bands, in r²SCAN, touch or overlap only slightly, and that functional can close a real gap.", "Spin–orbit coupling takes the ground state's density of states at the Fermi level from 0.10 to 0.14 per eV per atom."]}, "run_times": {"this_property": ["r²SCAN single point with electric field gradients, 2 runs (24 atoms, spin-polarised): 34 s (200 k-points) and 38 s (392 k-points) on 16 vCPUs (AMD EPYC).", "r²SCAN single point (24 atoms, 200 k-points, spin-polarised): 41 s on 16 vCPUs (AMD EPYC).", "Together these used 30 vCPU-minutes."]}}